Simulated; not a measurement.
{"formula": "SnO2", "space_group": "Pbcn", "property": "surface energy and band edges", "of": {"face": "(1 1 0)", "termination": "O, with Sn at 0.62 Å, O at 0.79 Å and O at 1.12 Å beneath it as cut"}, "method": {"name": "r²SCAN on a slab, with HSE06 for the band edges that are marked so", "program": "dft", "known_error": "In our tests on ten faces, ionisation energies were on average 0.4 eV off in HSE06 and 0.8 in r²SCAN, and up to 1.1 and 1.7 too low (MgO), and seven faces' affinities 0.3 and 0.4 eV off on average, and up to 0.9 and 1.2; the surface energy is untested."}, "notes": ["The band edges are the crystal's own, and leave out the face's states in the gap.", "The cut isn't flat, but goes round some atoms.", "The cut breaks 10.1 Sn–O (2.03 to 2.07 Å) bonds per nm², for the two new faces together.", "The slab is bare and stoichiometric. A learned potential (PET-OMat) chose its cut and starting positions, from which r²SCAN relaxed it, with its middle held. A reconstruction may have been missed.", "The values leave out spin–orbit coupling.", "The remaining notes are on the crystal's structure and ground state.", "A real form can lie above another if it is made at high pressure or temperature. DFT can also misrank two forms, as r²SCAN puts rutile above anatase, and hcp Co above bcc.", "The gap of an oxide of Zn, Cd, In or tetravalent Sn in r²SCAN is often half the real one."], "caution": "Some of these results are doubtful; see the notes after them.", "values": {"surface_energy_J_per_m2": 1.45, "ionisation_energy_eV": 7.81, "electron_affinity_eV": 5.86, "ionisation_energy_hse06_eV": 8.69, "electron_affinity_hse06_eV": 5.67, "gap_at_face_eV": 1.14, "filled_surface_states_above_valence_top_eV": 0.81, "tensile_surface_stress_averaged_over_directions_N_per_m": 0.0, "outer_atoms_move_out_from_slab_middle_A": {"O": 0.03}}, "measured": ["Measured on SnO2 (rutile, P42/mnm): electron affinity 4.5 eV (approximate, from conduction band minimum versus vacuum).", "Measured on SnO2 (P42/mnm): electron affinity 4.9 eV.", "Measured on SnO2 (P42/mnm): electron affinity 4.8 eV.", "Measured on SnO2 (P42/mnm): ionisation energy 7.9 eV (valence band maximum relative to vacuum).", "Measured on SnO2 (P42/mnm): ionisation energy 8.6 eV."], "structure": {"cell": {"a": 4.721, "b": 5.758, "c": 15.903}, "sites": [["Sn", "4c", 0, 0.0297, 0.25], ["Sn", "8d", 0.0028, 0.3476, 0.084], ["O", "8d", 0.2082, 0.3745, 0.5294], ["O", "8d", 0.2128, 0.0719, 0.3622], ["O", "8d", 0.2271, 0.3035, 0.1949]], "relaxed_in": "r²SCAN", "starting_structure": "a calculated one from the Materials Project", "slab": {"atoms": 180, "thickness_A": 18.3, "surface_cell": {"a": 7.45, "b": 15.9, "gamma": 90.0}}}, "ground_state": {"method": "r²SCAN", "program": "dft", "energy_above_hull_meV_per_atom": 11, "magnetic_order": "none"}, "notes_on_the_results": {"notes": ["The surface stress isn't converged with thickness: a thinner slab gives -0.8 N/m.", "The remaining notes are on the crystal's structure and ground state.", "The crystal lies 11 meV per atom above another structure of this formula, one from the Materials Project in space group P4_2/mnm."]}, "run_times": {"this_property": ["The learned potential PET-OMat, first guess at the structure, which DFT may not use (36 atoms): 14 s on 4 vCPUs (AMD EPYC).", "The learned potential PET-OMat, screening and relaxations of candidate slabs, 4 runs: from 1.8 min (at most 128 atoms, 1 face) to 10 min (at most 128 atoms, 11 faces) on 16 vCPUs (AMD EPYC), summing to 19 min.", "r²SCAN relaxation in a fixed cell, 6 runs (cell with vacuum): from 13 s (36 atoms, 12 k-points, 5 steps) to 2.5 min (180 atoms, 6 k-points, 6 steps) on 16 vCPUs (AMD EPYC), summing to 6.3 min.", "r²SCAN single point, 7 runs (cell with vacuum): from 13 s (36 atoms, 20 k-points) to 1.8 min (180 atoms, 6 k-points) on 16 vCPUs (AMD EPYC), summing to 5.2 min.", "r²SCAN single point, 5 runs: from 20 s (36 atoms, 9 k-points, cell with vacuum) to 43 s (72 atoms, 3 k-points, cell with vacuum) on 4 vCPUs (AMD EPYC), summing to 2.9 min.", "r²SCAN single point with band energies, 3 runs (cell with vacuum): from 54 s (72 atoms, 20 k-points, bands at 28 k-points) to 4.7 min (180 atoms, 6 k-points, bands at 14 k-points) on 16 vCPUs (AMD EPYC), summing to 7.3 min.", "r²SCAN single point with band energies, 2 runs (36 atoms, bands at 1 k-point): 22 s (18 k-points) and 30 s (30 k-points) on 4 vCPUs (AMD EPYC).", "HSE06 single point (36 atoms, 30 k-points): 30 s on 16 vCPUs (AMD EPYC).", "HSE06 single point, 3 runs (cell with vacuum): from 33 s (36 atoms, 9 k-points) to 2.2 min (108 atoms, 2 k-points) on 16 vCPUs (AMD EPYC), summing to 4.2 min.", "Together these used 12 vCPU-hours.", "These runs were for 3 cuts of its faces together."]}}